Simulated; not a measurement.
{"formula": "CsV(SO4)2", "space_group": "P-3", "property": "band gap", "method": {"name": "HSE06, without phonons or spin–orbit coupling", "program": "dft", "known_error": "In our tests on seven magnetic oxides of Ti or V, HSE06's gap was 0.9 to 2.2 eV wider than the measured one."}, "notes": ["The least direct gap is taken within one spin.", "Excitations within a partly filled d shell can absorb light far below this gap.", "The remaining notes are on the crystal's structure and ground state.", "r²SCAN+U can choose the wrong magnetic order, or give one to a crystal that really has none."], "caution": "The crystal's structure or ground state is in some doubt; see the notes after the results.", "values": {"band_gap_eV": 3.23, "gap_type": "indirect", "valence_top_at": "L", "conduction_bottom_at": "Γ", "least_direct_gap_eV": 3.45, "least_direct_gap_at": "L", "sizes_of_the_largest_moments_within_atomic_spheres_μB": {"V": 1.58}}, "structure": {"cell": {"a": 4.898, "c": 8.845}, "sites": [["Cs", "1a", 0, 0, 0], ["V", "1b", 0, 0, 0.5], ["S", "2d", "1/3", "2/3", 0.3102], ["O", "2d", "1/3", "2/3", 0.1459], ["O", "6g", 0.0713, 0.3614, 0.3666]], "relaxed_in": "r²SCAN+U (U = 1 eV on V)", "starting_structure": "a calculated one from the Materials Project"}, "ground_state": {"method": "r²SCAN+U", "program": "dft", "energy_above_hull_meV_per_atom": 0, "band_gap_eV": 1.57, "magnetic_order": "ferromagnetic", "kind_of_order_is_decided_in_this_method": false}, "notes_on_the_results": {"notes": ["Both edges belong to the majority spin.", "The remaining notes are on the crystal's structure and ground state.", "The magnetic order is undecided, since the lowest states are too close to rank with confidence."]}, "run_times": {"this_property": ["HSE06 single point with band energies (12 atoms, 48 k-points, bands at 2 k-points, spin-polarised): 25 s on 16 vCPUs (AMD EPYC)."]}}